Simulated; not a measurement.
{"material": "amorphous Hf₀.₆Al₀.₄O₁.₈ on GaSb", "family": "amorphous insulators on silicon, germanium and other cubic channels", "design": {"channel": "GaSb", "host": "Hf", "guest": "Al", "share": 0.4, "nitrogen": 0}, "what": "one periodic stack of amorphous Hf₀.₆Al₀.₄O₁.₈ and GaSb(001), with two interfaces", "formula": "Al24Ga48Hf36O120Sb40", "method": "A stack is periodic, with two abrupt interfaces on GaSb(001), and has no native oxide, interlayer, hydrogen or fixed charge. Both of the channel's faces end in Ga. The insulator has just enough extra anions to take the electrons of the faces' cut bonds. The insulator was melted and quenched between the faces by the learned potential PET-MAD, with every mass set to 25 u, under restraints that keep the channel whole, its back bonds free of anions, the anions apart and the film unpolarised. Then r²SCAN relaxed it for up to about eight steps at one k-point, with the channel's inner planes held, and lined up the two sides by the potentials at their atoms. The insulator's edges are medians over 6 cells of the glass alone, which PET-MAD quenched and r²SCAN relaxed. They are from PBE0 with 1/ε∞ of exact exchange, in one snapshot of PET-MAD's zero-point and 300 K vibrations. The channel's edges are HSE06's at r²SCAN's lattice, with the valence edge raised as spin–orbit coupling raises r²SCAN's. The code is our DFT code, but for the channel's lattice and spin–orbit shift and the glass's ε∞, which are VASP's.", "check_against_measurements": {"summary": "This method failed its check, against internal photoemission from one group on 12 channels and photoemission from seven groups on silicon. Between channels, a change in the insulator's conduction edge over the channel's valence edge was 0.68 eV off (root mean square), where 0.5 was allowed and predicting no change gives 0.70. A change of insulator was 0.69 eV off for electrons, against 0.64, and 0.87 for holes, against 0.92. Without silica, both were about twice as far off as predicting no change. Against internal photoemission, the conduction edges of insulators other than silica lay 0.5 eV too low on silicon, on average, and 0.5 eV too high on germanium. Barriers for holes were 0.7 eV too high on average, and Al₂O₃'s and HfO₂'s on silicon 0.9 to 2.3 eV too high. Nine of the alloy channels weren't compared, SiGe among them. The channel's gap, which the barrier for electrons subtracts, is unchecked, as are the density, the permittivity and the bonds.", "properties": {}}, "caveats": ["The potential feels no long-range field, and it sets where the ions near the interface end up, and so the interface's dipole. Melting eight pairs again in r²SCAN moved their mean barriers by up to 0.7 eV, and the standard errors leave that out.", "A stack has a gap if r²SCAN gives it over 0.3 eV at its one k-point. The others are averaged in, and the mean is unsound if they are the majority.", "By our own rule, a cell is partly crystallised if its cations' strongest Bragg peak is over half a perfect crystal's. Glassy ones have 0.15 to 0.4 of it, and some lie between.", "The hybrid's gaps of these glasses can miss those of real films by about 2 eV either way. Silica's is 9.9 eV against a measured 8.9 (Afanas'ev and Stesmans, 2000)."], "this_stack": {"electron_barrier_ev": 2.379, "hole_barrier_ev": 3.685, "r2scan_gap_at_one_k_point_ev": 1.118}, "mean_of_all_stacks": {"electron_barrier_ev": 2.454, "hole_barrier_ev": 3.611, "percent_with_a_gap": 90.0}, "partly_crystallised": false, "strongest_bragg_peak_of_the_cations": 0.169, "mean_atom_of_the_channel_faces": {"bonds_to_insulator_anions": 2.0, "bonds_to_insulator_cations": 0.0, "bonds_along_the_face": 0.0, "share_with_under_four_bonds": 0.0}, "largest_force_left_ev_angstrom": 0.049, "quench_ps": 13.8, "structure_from_learned_potential": {"lattice_angstrom": [[12.272, 0.0, 0.0], [0.0, 12.272, 0.0], [0.0, 0.0, 33.647]], "sites_fractional": [["Ga", 0.0464, 0.0502, 0.4529], ["Ga", 0.2574, 0.238, 0.4621], ["Ga", 0.9585, 0.466, 0.4499], ["Ga", 0.2813, 0.7716, 0.4525], ["Ga", 0.4805, 0.9584, 0.4591], ["Ga", 0.7465, 0.2768, 0.4568], ["Ga", 0.5322, 0.556, 0.4632], ["Ga", 0.7586, 0.7253, 0.4597], ["Sb", 0.1292, 0.3688, 0.4152], ["Sb", 0.3817, 0.1167, 0.4142], ["Sb", 0.133, 0.8853, 0.4112], ["Sb", 0.3902, 0.6338, 0.4093], ["Sb", 0.6158, 0.3915, 0.4126], ["Sb", 0.8733, 0.1352, 0.4141], ["Sb", 0.6339, 0.8655, 0.4143], ["Sb", 0.8741, 0.6211, 0.4054], ["Ga", 0.0019, 0.2527, 0.3661], ["Ga", 0.2551, 0.0052, 0.3646], ["Ga", 0.0047, 0.755, 0.3655], ["Ga", 0.2512, 0.5002, 0.3679], ["Ga", 0.5002, 0.2509, 0.3675], ["Ga", 0.752, 0.0001, 0.3677], ["Ga", 0.5103, 0.7556, 0.3636], ["Ga", 0.7441, 0.4977, 0.3633], ["Sb", 0.125, 0.125, 0.3191], ["Sb", 0.375, 0.375, 0.3191], ["Sb", 0.125, 0.625, 0.3191], ["Sb", 0.375, 0.875, 0.3191], ["Sb", 0.625, 0.125, 0.3191], ["Sb", 0.875, 0.375, 0.3191], ["Sb", 0.625, 0.625, 0.3191], ["Sb", 0.875, 0.875, 0.3191], ["Ga", 0.0, 0.0, 0.2735], ["Ga", 0.25, 0.25, 0.2735], ["Ga", 0.0, 0.5, 0.2735], ["Ga", 0.25, 0.75, 0.2735], ["Ga", 0.5, 0.0, 0.2735], ["Ga", 0.75, 0.25, 0.2735], ["Ga", 0.5, 0.5, 0.2735], ["Ga", 0.75, 0.75, 0.2735], ["Sb", 0.125, 0.375, 0.228], ["Sb", 0.375, 0.125, 0.228], ["Sb", 0.125, 0.875, 0.228], ["Sb", 0.375, 0.625, 0.228], ["Sb", 0.625, 0.375, 0.228], ["Sb", 0.875, 0.125, 0.228], ["Sb", 0.625, 0.875, 0.228], ["Sb", 0.875, 0.625, 0.228], ["Ga", 0.0, 0.25, 0.1824], ["Ga", 0.25, 0.0, 0.1824], ["Ga", 0.0, 0.75, 0.1824], ["Ga", 0.25, 0.5, 0.1824], ["Ga", 0.5, 0.25, 0.1824], ["Ga", 0.75, 0.0, 0.1824], ["Ga", 0.5, 0.75, 0.1824], ["Ga", 0.75, 0.5, 0.1824], ["Sb", 0.125, 0.125, 0.1368], ["Sb", 0.375, 0.375, 0.1368], ["Sb", 0.125, 0.625, 0.1368], ["Sb", 0.375, 0.875, 0.1368], ["Sb", 0.625, 0.125, 0.1368], ["Sb", 0.875, 0.375, 0.1368], ["Sb", 0.625, 0.625, 0.1368], ["Sb", 0.875, 0.875, 0.1368], ["Ga", 0.0094, 0.9975, 0.0893], ["Ga", 0.2435, 0.2507, 0.0894], ["Ga", 0.0069, 0.4969, 0.0897], ["Ga", 0.2562, 0.7422, 0.0906], ["Ga", 0.4975, 0.003, 0.0906], ["Ga", 0.7507, 0.2496, 0.0902], ["Ga", 0.5034, 0.4953, 0.0924], ["Ga", 0.7537, 0.7462, 0.0916], ["Sb", 0.1306, 0.3778, 0.0401], ["Sb", 0.3718, 0.1262, 0.0438], ["Sb", 0.1524, 0.8757, 0.0434], ["Sb", 0.3755, 0.6035, 0.0436], ["Sb", 0.6237, 0.3762, 0.0455], ["Sb", 0.8842, 0.1298, 0.046], ["Sb", 0.6147, 0.8609, 0.0478], ["Sb", 0.8838, 0.6258, 0.0461], ["Ga", 0.0216, 0.2359, 0.9956], ["Ga", 0.3175, 0.9651, 0.9929], ["Ga", 0.9941, 0.7758, 0.0056], ["Ga", 0.2873, 0.4604, 0.9896], ["Ga", 0.481, 0.2695, 0.9993], ["Ga", 0.7736, 0.9698, 0.0141], ["Ga", 0.5305, 0.6935, 0.0022], ["Ga", 0.7467, 0.5095, 0.0026], ["O", 0.1111, 0.7072, 0.886], ["Hf", 0.2464, 0.6059, 0.8991], ["Hf", 0.1683, 0.1624, 0.8441], ["O", 0.0442, 0.7834, 0.5239], ["Al", 0.9505, 0.6602, 0.5262], ["O", 0.3379, 0.3114, 0.497], ["O", 0.8134, 0.4228, 0.9675], ["O", 0.0005, 0.4025, 0.5632], ["O", 0.6651, 0.9279, 0.611], ["O", 0.4727, 0.8926, 0.5699], ["Hf", 0.1178, 0.2172, 0.7402], ["O", 0.4929, 0.7089, 0.9493], ["O", 0.0801, 0.611, 0.552], ["Al", 0.4834, 0.3668, 0.6223], ["O", 0.7995, 0.7596, 0.9172], ["Hf", 0.5685, 0.7922, 0.603], ["Hf", 0.6911, 0.963, 0.7811], ["O", 0.963, 0.58, 0.6297], ["Al", 0.6888, 0.2207, 0.7555], ["O", 0.2339, 0.8602, 0.6849], ["Al", 0.2058, 0.7161, 0.6649], ["O", 0.399, 0.369, 0.9671], ["Hf", 0.9243, 0.8926, 0.5341], ["Al", 0.7565, 0.0151, 0.6361], ["O", 0.2244, 0.5519, 0.8431], ["Hf", 0.6149, 0.4915, 0.7506], ["Hf", 0.2922, 0.9096, 0.8227], ["Hf", 0.9128, 0.657, 0.8812], ["O", 0.2511, 0.9695, 0.5454], ["O", 0.7424, 0.9036, 0.8366], ["Hf", 0.8966, 0.959, 0.8408], ["Hf", 0.5782, 0.0257, 0.9499], ["O", 0.8366, 0.7166, 0.6653], ["O", 0.5611, 0.165, 0.9741], ["O", 0.9452, 0.2539, 0.9479], ["Hf", 0.6327, 0.9895, 0.5517], ["O", 0.6575, 0.7723, 0.5551], ["O", 0.9538, 0.8358, 0.8762], ["Hf", 0.8793, 0.8966, 0.9344], ["Hf", 0.0948, 0.5299, 0.6021], ["Hf", 0.1345, 0.0756, 0.5402], ["O", 0.8878, 0.7858, 0.5871], ["Al", 0.6072, 0.0041, 0.7027], ["O", 0.2083, 0.2417, 0.5584], ["O", 0.5905, 0.73, 0.6614], ["Hf", 0.9281, 0.2768, 0.8136], ["Hf", 0.9731, 0.8751, 0.6243], ["Al", 0.3265, 0.3448, 0.5467], ["Hf", 0.6311, 0.3106, 0.8315], ["O", 0.8512, 0.7678, 0.5017], ["O", 0.7875, 0.4698, 0.7537], ["O", 0.6978, 0.6078, 0.6097], ["O", 0.2146, 0.7588, 0.8115], ["O", 0.5825, 0.8355, 0.9045], ["O", 0.4808, 0.9438, 0.6975], ["O", 0.8687, 0.9513, 0.6562], ["O", 0.2642, 0.4726, 0.6901], ["Al", 0.2161, 0.1245, 0.9424], ["O", 0.6738, 0.5581, 0.6954], ["Hf", 0.1377, 0.8591, 0.9183], ["O", 0.4426, 0.9258, 0.9605], ["Hf", 0.3775, 0.8322, 0.7136], ["Hf", 0.6358, 0.6081, 0.5462], ["O", 0.9454, 0.4314, 0.8055], ["Al", 0.4772, 0.5303, 0.8486], ["O", 0.4653, 0.3376, 0.5696], ["O", 0.6819, 0.8854, 0.7232], ["Hf", 0.8996, 0.3821, 0.7176], ["O", 0.3519, 0.6884, 0.6807], ["Hf", 0.8675, 0.4065, 0.9137], ["Hf", 0.3812, 0.3269, 0.9028], ["O", 0.258, 0.2851, 0.7593], ["O", 0.6707, 0.089, 0.6677], ["O", 0.0882, 0.0408, 0.7447], ["O", 0.9914, 0.6691, 0.8232], ["O", 0.739, 0.3847, 0.8686], ["O", 0.9968, 0.1046, 0.8414], ["O", 0.8079, 0.0182, 0.5489], ["Hf", 0.6509, 0.684, 0.9235], ["Hf", 0.7423, 0.2528, 0.6541], ["Hf", 0.2993, 0.6253, 0.7965], ["O", 0.3765, 0.8637, 0.4852], ["Hf", 0.2517, 0.3869, 0.8041], ["O", 0.2973, 0.4836, 0.5606], ["Hf", 0.5749, 0.9444, 0.8564], ["O", 0.0219, 0.9868, 0.9302], ["Hf", 0.978, 0.6989, 0.7004], ["Al", 0.433, 0.8206, 0.9206], ["O", 0.4855, 0.5663, 0.5166], ["Al", 0.7039, 0.5262, 0.8598], ["Hf", 0.9669, 0.1398, 0.9054], ["O", 0.1458, 0.1621, 0.9844], ["O", 0.5677, 0.9933, 0.5003], ["O", 0.2039, 0.6244, 0.6249], ["O", 0.1388, 0.6478, 0.7052], ["O", 0.9504, 0.2509, 0.7502], ["O", 0.486, 0.5024, 0.6461], ["O", 0.4124, 0.8944, 0.8633], ["O", 0.8574, 0.9926, 0.7779], ["O", 0.658, 0.6217, 0.9808], ["Hf", 0.6263, 0.2875, 0.5505], ["O", 0.1315, 0.1548, 0.9012], ["O", 0.3017, 0.7308, 0.5491], ["Al", 0.0834, 0.2934, 0.5777], ["O", 0.8829, 0.8777, 0.996], ["O", 0.9235, 0.2803, 0.8742], ["Al", 0.3805, 0.5999, 0.5535], ["O", 0.2356, 0.9787, 0.9463], ["O", 0.8168, 0.1387, 0.6181], ["O", 0.7665, 0.2335, 0.8018], ["O", 0.982, 0.5401, 0.7284], ["O", 0.8474, 0.5939, 0.5581], ["O", 0.3344, 0.1893, 0.9269], ["O", 0.0653, 0.7757, 0.6536], ["O", 0.0869, 0.3697, 0.7104], ["Al", 0.9845, 0.9459, 0.7613], ["O", 0.2679, 0.2981, 0.8564], ["O", 0.2042, 0.674, 0.4804], ["O", 0.6282, 0.6602, 0.762], ["O", 0.1333, 0.3656, 0.6205], ["O", 0.5702, 0.0629, 0.8957], ["O", 0.6464, 0.2496, 0.4957], ["O", 0.1002, 0.2681, 0.8059], ["Al", 0.3544, 0.8706, 0.5391], ["O", 0.6622, 0.628, 0.4845], ["O", 0.2957, 0.7632, 0.9174], ["O", 0.8589, 0.3666, 0.4778], ["O", 0.1678, 0.9057, 0.8621], ["O", 0.0087, 0.0063, 0.5045], ["O", 0.2717, 0.0671, 0.8196], ["O", 0.8539, 0.7062, 0.7434], ["O", 0.7759, 0.5625, 0.9059], ["O", 0.8692, 0.3517, 0.6611], ["O", 0.8016, 0.2751, 0.5556], ["O", 0.5108, 0.3025, 0.8702], ["O", 0.5861, 0.5912, 0.8807], ["Al", 0.8435, 0.6488, 0.6108], ["O", 0.0296, 0.9603, 0.5786], ["O", 0.1541, 0.1345, 0.4828], ["O", 0.4719, 0.5133, 0.7271], ["O", 0.3906, 0.4667, 0.8085], ["O", 0.403, 0.7293, 0.7594], ["O", 0.7471, 0.2785, 0.7136], ["O", 0.5949, 0.3219, 0.7715], ["O", 0.6885, 0.449, 0.5443], ["O", 0.0175, 0.78, 0.9509], ["Hf", 0.7144, 0.7227, 0.7089], ["Al", 0.5237, 0.7272, 0.7885], ["O", 0.8004, 0.6075, 0.8342], ["O", 0.3755, 0.3044, 0.6457], ["O", 0.946, 0.5417, 0.4967], ["O", 0.1821, 0.1833, 0.6883], ["O", 0.4961, 0.6477, 0.5835], ["O", 0.7339, 0.9779, 0.9595], ["Al", 0.1671, 0.7044, 0.5279], ["O", 0.02, 0.8873, 0.8068], ["O", 0.0337, 0.847, 0.7272], ["Al", 0.1636, 0.9231, 0.7254], ["O", 0.2806, 0.9111, 0.7568], ["Al", 0.1394, 0.5075, 0.7203], ["O", 0.3868, 0.4981, 0.89], ["Al", 0.8625, 0.1497, 0.5686], ["Hf", 0.8958, 0.5768, 0.7858], ["Hf", 0.2302, 0.3235, 0.6659], ["O", 0.9759, 0.5183, 0.9006], ["Al", 0.0826, 0.7798, 0.8371], ["O", 0.6123, 0.1343, 0.5705], ["Al", 0.3901, 0.5455, 0.686], ["O", 0.6427, 0.0889, 0.7436], ["O", 0.6054, 0.4781, 0.8204], ["Hf", 0.8588, 0.4312, 0.5349], ["O", 0.0069, 0.1734, 0.5678], ["O", 0.2203, 0.518, 0.9459], ["Al", 0.6066, 0.5846, 0.6498], ["O", 0.4473, 0.6606, 0.8267], ["O", 0.2012, 0.5155, 0.7678], ["O", 0.6239, 0.3261, 0.6245], ["O", 0.6127, 0.0644, 0.818], ["O", 0.8471, 0.0287, 0.8939], ["O", 0.5615, 0.8607, 0.7985]]}, "structure_after_r2scan": {"lattice_angstrom": [[12.272, 0.0, 0.0], [0.0, 12.272, 0.0], [0.0, 0.0, 33.647]], "sites_fractional": [["Ga", 0.0408, 0.0512, 0.4512], ["Ga", 0.2497, 0.2398, 0.46], ["Ga", 0.9522, 0.4701, 0.4501], ["Ga", 0.2727, 0.7728, 0.4527], ["Ga", 0.4738, 0.9585, 0.4581], ["Ga", 0.7418, 0.2791, 0.4558], ["Ga", 0.5254, 0.5587, 0.4614], ["Ga", 0.7513, 0.728, 0.4585], ["Sb", 0.1233, 0.373, 0.4154], ["Sb", 0.3785, 0.1183, 0.4141], ["Sb", 0.1303, 0.8883, 0.4106], ["Sb", 0.3839, 0.6372, 0.4091], ["Sb", 0.6123, 0.3953, 0.4121], ["Sb", 0.8696, 0.1373, 0.4138], ["Sb", 0.6289, 0.8673, 0.4137], ["Sb", 0.8714, 0.6242, 0.4051], ["Ga", 0.001, 0.2535, 0.3658], ["Ga", 0.2553, 0.0057, 0.3641], ["Ga", 0.0048, 0.7557, 0.3652], ["Ga", 0.2494, 0.5002, 0.3677], ["Ga", 0.4994, 0.2507, 0.3673], ["Ga", 0.751, 0.0002, 0.3672], ["Ga", 0.5086, 0.7543, 0.3632], ["Ga", 0.7441, 0.4986, 0.3629], ["Sb", 0.125, 0.125, 0.3191], ["Sb", 0.375, 0.375, 0.3191], ["Sb", 0.125, 0.625, 0.3191], ["Sb", 0.375, 0.875, 0.3191], ["Sb", 0.625, 0.125, 0.3191], ["Sb", 0.875, 0.375, 0.3191], ["Sb", 0.625, 0.625, 0.3191], ["Sb", 0.875, 0.875, 0.3191], ["Ga", 0.0, 0.0, 0.2735], ["Ga", 0.25, 0.25, 0.2735], ["Ga", 0.0, 0.5, 0.2735], ["Ga", 0.25, 0.75, 0.2735], ["Ga", 0.5, 0.0, 0.2735], ["Ga", 0.75, 0.25, 0.2735], ["Ga", 0.5, 0.5, 0.2735], ["Ga", 0.75, 0.75, 0.2735], ["Sb", 0.125, 0.375, 0.228], ["Sb", 0.375, 0.125, 0.228], ["Sb", 0.125, 0.875, 0.228], ["Sb", 0.375, 0.625, 0.228], ["Sb", 0.625, 0.375, 0.228], ["Sb", 0.875, 0.125, 0.228], ["Sb", 0.625, 0.875, 0.228], ["Sb", 0.875, 0.625, 0.228], ["Ga", 0.0, 0.25, 0.1824], ["Ga", 0.25, 0.0, 0.1824], ["Ga", 0.0, 0.75, 0.1824], ["Ga", 0.25, 0.5, 0.1824], ["Ga", 0.5, 0.25, 0.1824], ["Ga", 0.75, 0.0, 0.1824], ["Ga", 0.5, 0.75, 0.1824], ["Ga", 0.75, 0.5, 0.1824], ["Sb", 0.125, 0.125, 0.1368], ["Sb", 0.375, 0.375, 0.1368], ["Sb", 0.125, 0.625, 0.1368], ["Sb", 0.375, 0.875, 0.1368], ["Sb", 0.625, 0.125, 0.1368], ["Sb", 0.875, 0.375, 0.1368], ["Sb", 0.625, 0.625, 0.1368], ["Sb", 0.875, 0.875, 0.1368], ["Ga", 0.0055, 0.9996, 0.0895], ["Ga", 0.2401, 0.2531, 0.0891], ["Ga", 0.0054, 0.4993, 0.0896], ["Ga", 0.254, 0.743, 0.09], ["Ga", 0.4936, 0.0057, 0.0907], ["Ga", 0.7478, 0.2511, 0.0902], ["Ga", 0.5016, 0.4948, 0.0923], ["Ga", 0.7533, 0.747, 0.0923], ["Sb", 0.1227, 0.3765, 0.0391], ["Sb", 0.3664, 0.128, 0.0431], ["Sb", 0.1424, 0.873, 0.0423], ["Sb", 0.3702, 0.6012, 0.0438], ["Sb", 0.6189, 0.375, 0.0444], ["Sb", 0.8763, 0.1271, 0.0452], ["Sb", 0.612, 0.8606, 0.049], ["Sb", 0.8796, 0.6261, 0.0454], ["Ga", 0.0104, 0.2325, 0.9953], ["Ga", 0.2965, 0.9689, 0.9943], ["Ga", 0.9816, 0.7773, 0.0029], ["Ga", 0.2769, 0.4622, 0.9888], ["Ga", 0.4713, 0.273, 0.9978], ["Ga", 0.7619, 0.971, 0.0125], ["Ga", 0.5347, 0.6893, 0.0072], ["Ga", 0.7431, 0.5089, 0.0025], ["O", 0.0996, 0.7105, 0.884], ["Hf", 0.2304, 0.6072, 0.8982], ["Hf", 0.1438, 0.1695, 0.8426], ["O", 0.0343, 0.7861, 0.5232], ["Al", 0.9384, 0.6651, 0.5264], ["O", 0.3301, 0.3139, 0.4947], ["O", 0.8052, 0.4236, 0.9657], ["O", 0.988, 0.4069, 0.5625], ["O", 0.6554, 0.93, 0.6097], ["O", 0.4611, 0.897, 0.569], ["Hf", 0.0995, 0.2123, 0.7384], ["O", 0.4842, 0.7014, 0.9554], ["O", 0.0666, 0.6138, 0.5522], ["Al", 0.4669, 0.367, 0.6203], ["O", 0.7738, 0.7606, 0.9144], ["Hf", 0.5558, 0.7962, 0.6015], ["Hf", 0.6729, 0.9624, 0.7797], ["O", 0.9451, 0.5859, 0.6329], ["Al", 0.6685, 0.2182, 0.7536], ["O", 0.2145, 0.8577, 0.6793], ["Al", 0.1866, 0.7131, 0.6621], ["O", 0.3859, 0.3698, 0.9654], ["Hf", 0.915, 0.8973, 0.5325], ["Al", 0.7452, 0.0169, 0.6356], ["O", 0.2077, 0.5565, 0.8417], ["Hf", 0.594, 0.4893, 0.748], ["Hf", 0.2527, 0.9195, 0.8132], ["Hf", 0.8887, 0.6568, 0.8781], ["O", 0.2417, 0.9753, 0.5435], ["O", 0.7251, 0.9079, 0.8355], ["Hf", 0.8785, 0.959, 0.8385], ["Hf", 0.559, 0.0275, 0.9503], ["O", 0.8114, 0.7198, 0.6625], ["O", 0.551, 0.172, 0.9703], ["O", 0.9316, 0.2479, 0.9478], ["Hf", 0.623, 0.9934, 0.5507], ["O", 0.6455, 0.7764, 0.5534], ["O", 0.9324, 0.832, 0.8731], ["Hf", 0.8604, 0.8943, 0.9321], ["Hf", 0.0728, 0.5312, 0.6022], ["Hf", 0.1244, 0.0803, 0.5385], ["O", 0.8767, 0.7922, 0.5864], ["Al", 0.5894, 0.0029, 0.7007], ["O", 0.1959, 0.2471, 0.5558], ["O", 0.5693, 0.73, 0.6597], ["Hf", 0.9075, 0.2757, 0.8121], ["Hf", 0.9641, 0.8822, 0.6226], ["Al", 0.3154, 0.3494, 0.544], ["Hf", 0.6108, 0.3085, 0.8293], ["O", 0.8412, 0.7722, 0.5011], ["O", 0.7662, 0.4694, 0.7509], ["O", 0.6812, 0.6117, 0.6079], ["O", 0.1889, 0.7596, 0.8072], ["O", 0.5408, 0.8223, 0.9001], ["O", 0.463, 0.9415, 0.6943], ["O", 0.8595, 0.9556, 0.6551], ["O", 0.2445, 0.4708, 0.6888], ["Al", 0.2002, 0.1237, 0.9407], ["O", 0.6524, 0.5563, 0.6926], ["Hf", 0.1224, 0.8623, 0.9166], ["O", 0.4272, 0.9234, 0.9646], ["Hf", 0.3577, 0.8311, 0.7098], ["Hf", 0.6228, 0.6132, 0.5444], ["O", 0.9196, 0.4301, 0.8025], ["Al", 0.4566, 0.5284, 0.8463], ["O", 0.4525, 0.3393, 0.5677], ["O", 0.6644, 0.8847, 0.7206], ["Hf", 0.8809, 0.3788, 0.7169], ["O", 0.3317, 0.6855, 0.6788], ["Hf", 0.8496, 0.4082, 0.9111], ["Hf", 0.3629, 0.3271, 0.9009], ["O", 0.2383, 0.2867, 0.7558], ["O", 0.6561, 0.0891, 0.6664], ["O", 0.0634, 0.0356, 0.7384], ["O", 0.9693, 0.6684, 0.8217], ["O", 0.7196, 0.3825, 0.8661], ["O", 0.9754, 0.1085, 0.8393], ["O", 0.7978, 0.0237, 0.5467], ["Hf", 0.6303, 0.6791, 0.9225], ["Hf", 0.7259, 0.2532, 0.6526], ["Hf", 0.2777, 0.6278, 0.7949], ["O", 0.3692, 0.8654, 0.4846], ["Hf", 0.2337, 0.3867, 0.8011], ["O", 0.2882, 0.4877, 0.5568], ["Hf", 0.5453, 0.9426, 0.8529], ["O", 0.0047, 0.9842, 0.9276], ["Hf", 0.9555, 0.6905, 0.6953], ["Al", 0.419, 0.8085, 0.9308], ["O", 0.475, 0.5734, 0.5143], ["Al", 0.6822, 0.5234, 0.8577], ["Hf", 0.9485, 0.1392, 0.9044], ["O", 0.1353, 0.1606, 0.9837], ["O", 0.5613, 0.9957, 0.499], ["O", 0.1881, 0.6208, 0.6225], ["O", 0.1172, 0.6429, 0.7014], ["O", 0.9321, 0.2463, 0.7491], ["O", 0.4661, 0.5029, 0.6434], ["O", 0.3873, 0.921, 0.8416], ["O", 0.8393, 0.9899, 0.7759], ["O", 0.6546, 0.6201, 0.9802], ["Hf", 0.6147, 0.2917, 0.5487], ["O", 0.113, 0.1519, 0.9002], ["O", 0.2902, 0.7354, 0.5483], ["Al", 0.0716, 0.2972, 0.5759], ["O", 0.8699, 0.879, 0.9935], ["O", 0.9072, 0.2816, 0.8732], ["Al", 0.3695, 0.6043, 0.5512], ["O", 0.2217, 0.9783, 0.9454], ["O", 0.8034, 0.1404, 0.6169], ["O", 0.7468, 0.2322, 0.7996], ["O", 0.9631, 0.5364, 0.7269], ["O", 0.8381, 0.598, 0.559], ["O", 0.3172, 0.1894, 0.9248], ["O", 0.0474, 0.7732, 0.6501], ["O", 0.0672, 0.3667, 0.709], ["Al", 0.9638, 0.9405, 0.7578], ["O", 0.2497, 0.2989, 0.8543], ["O", 0.1954, 0.6746, 0.4804], ["O", 0.6054, 0.6564, 0.7594], ["O", 0.1191, 0.3674, 0.6194], ["O", 0.5433, 0.0523, 0.8957], ["O", 0.6393, 0.2531, 0.4943], ["O", 0.0797, 0.276, 0.8046], ["Al", 0.3433, 0.8747, 0.5381], ["O", 0.6543, 0.6302, 0.4827], ["O", 0.2863, 0.762, 0.9178], ["O", 0.8532, 0.3689, 0.4774], ["O", 0.1467, 0.9074, 0.8604], ["O", 0.0008, 0.0083, 0.5026], ["O", 0.2202, 0.0757, 0.8075], ["O", 0.8332, 0.7006, 0.74], ["O", 0.756, 0.5603, 0.9034], ["O", 0.8525, 0.3518, 0.6602], ["O", 0.7892, 0.2801, 0.5552], ["O", 0.4914, 0.3014, 0.8683], ["O", 0.5649, 0.5854, 0.8798], ["Al", 0.8262, 0.6558, 0.6106], ["O", 0.021, 0.9655, 0.5767], ["O", 0.1461, 0.1364, 0.4807], ["O", 0.451, 0.5104, 0.7245], ["O", 0.3715, 0.4649, 0.8063], ["O", 0.3825, 0.7345, 0.7574], ["O", 0.7291, 0.2756, 0.712], ["O", 0.5749, 0.3198, 0.7692], ["O", 0.6766, 0.454, 0.5424], ["O", 0.9998, 0.779, 0.9479], ["Hf", 0.692, 0.7218, 0.7072], ["Al", 0.503, 0.7261, 0.7863], ["O", 0.7766, 0.6062, 0.8316], ["O", 0.3584, 0.3045, 0.6437], ["O", 0.9306, 0.5477, 0.4963], ["O", 0.1618, 0.1813, 0.686], ["O", 0.4834, 0.6516, 0.5817], ["O", 0.7139, 0.9749, 0.9581], ["Al", 0.1556, 0.7053, 0.5277], ["O", 0.0032, 0.8868, 0.804], ["O", 0.0111, 0.8411, 0.7232], ["Al", 0.1378, 0.9192, 0.7185], ["O", 0.2541, 0.9105, 0.7499], ["Al", 0.1191, 0.505, 0.7187], ["O", 0.3673, 0.4976, 0.8881], ["Al", 0.8503, 0.1541, 0.5676], ["Hf", 0.8736, 0.5773, 0.7834], ["Hf", 0.2141, 0.3217, 0.6651], ["O", 0.9567, 0.5198, 0.8969], ["Al", 0.0621, 0.7793, 0.8359], ["O", 0.6008, 0.1386, 0.5687], ["Al", 0.3701, 0.5434, 0.6835], ["O", 0.6213, 0.0872, 0.742], ["O", 0.5851, 0.476, 0.8184], ["Hf", 0.8456, 0.4359, 0.5341], ["O", 0.9945, 0.1781, 0.5659], ["O", 0.2067, 0.5198, 0.9454], ["Al", 0.5866, 0.5856, 0.647], ["O", 0.428, 0.6583, 0.8242], ["O", 0.1809, 0.5163, 0.7662], ["O", 0.6078, 0.3285, 0.6236], ["O", 0.5922, 0.0639, 0.8166], ["O", 0.8302, 0.0268, 0.8925], ["O", 0.5567, 0.8526, 0.7961]]}, "definitions": "The barrier for holes is the channel's valence edge less the insulator's, and that for electrons is the insulator's conduction edge less the channel's. By our own rule, the glass's valence edge passes over one filled level for every 20 anions, which in oxides usually puts it 0.2 to 0.7 eV under the highest, and with nitrogen can put it further. Its conduction edge passes over up to as many empty levels that are spread over fewer than ten atoms.", "run_times": ["r²SCAN and HSE06 on the channel's crystal in our DFT code (8 atoms): 64 s on 16 vCPUs (AMD EPYC).", "melt, quench and vibrations of the glass with PET-MAD, 6 runs (112 atoms): 1,629 to 2,533 s each on 4 vCPUs (AMD EPYC).", "r²SCAN relaxation of the glass in our DFT code, 6 runs (112 atoms): 223 to 724 s each on 16 vCPUs (AMD EPYC, Intel Xeon).", "levels of the glass in our DFT code, once with HSE06 and twice with dielectric-dependent PBE0, 6 runs (112 atoms): 414 to 774 s each on 16 vCPUs (AMD EPYC, Intel Xeon).", "melt and quench of the insulator on the channel with PET-MAD, 10 runs (268 atoms): 626 to 1,908 s each on 16 vCPUs (AMD EPYC, Intel Xeon).", "r²SCAN relaxation of the stack in our DFT code, 10 runs (268 atoms): 408 to 962 s each on 16 vCPUs (AMD EPYC, Intel Xeon)."]}